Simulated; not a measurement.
{"formula": "K3(AsF6)Cl2", "space_group": "C2/m", "property": "refractive index and optical absorption", "method": {"name": "r²SCAN by independent particles, moved to HSE06's gap, without excitons, local fields, phonons or spin–orbit coupling", "program": "dft", "known_error": "In our tests on 54 crystals with direct gaps over 1.2 eV, it missed the refractive index measured below the gap by 3% on average, while Abbe numbers were about a quarter too high, and absorption near the edge was often only half the measured."}, "notes": ["The onsets rest on HSE06's gap, which is too narrow in such halides, and leave out excitons, which lower a real edge and so take back part of that error. In our tests on five, that gap lay from 1.5 eV under the measured edge of absorption to 0.3 above it.", "The remaining notes are on the crystal's structure and ground state.", "The gap of a halide in r²SCAN is typically 25 to 35% too narrow, by our tests."], "structure": {"cell": {"a": 14.949, "b": 7.419, "c": 4.664, "beta": 89.73}, "sites": [["K", "2a", 0, 0, 0], ["K", "4f", 0.25, 0.25, 0.5], ["As", "2d", 0, 0.5, 0.5], ["Cl", "4i", 0.1968, 0, 0.9919], ["F", "4i", 0.3978, 0, 0.3222], ["F", "8j", 0.0412, 0.332, 0.2737]], "relaxed_in": "r²SCAN", "starting_structure": "a calculated one from the Alexandria database"}, "values": {"refractive_index_at_long_wavelengths": 1.44, "electronic_permittivity": 2.08, "refractive_index_at_589_nm": 1.45, "refractive_index_at_589_nm_by_polarisation": {"along b": 1.45, "along a": 1.45, "along c": 1.46}, "birefringence_at_long_wavelengths": 0.011, "birefringence_at_589_nm": 0.012, "abbe_number": 60, "onset_of_direct_absorption_at_1_per_μm_eV": 5.27, "onset_above_band_gap_eV": 0.26, "onset_of_direct_absorption_at_10_per_μm_eV": 8.35, "direct_absorption_at_589_nm_per_μm": 0, "efficiency_of_an_ideal_solar_cell_0.5_μm_thick_by_direct_absorption_percent": 0.0}, "ground_state": {"method": "r²SCAN", "program": "dft", "energy_above_hull_meV_per_atom": 59, "magnetic_order": "none"}, "notes_on_the_results": {"notes": ["Every transition is moved up by 0.95 eV, which makes the least direct gap 5.01 eV, as in HSE06. That is also its band gap.", "The transition across r²SCAN's least direct gap, at Γ, is weak: its Kane energy 2|p|²/m is 0.25 eV, as a mean over polarisations. The first transition at that point whose mean Kane energy is 1 eV or more lies 2.34 eV higher.", "Some polarisation reaches 1 per μm at 5.03 eV, and at 5.39 eV all of them do, a spread of 0.36 eV. The first polarisation lies along b and the last along c, 90° apart.", "Up to 12 eV, the mean ε₂, smoothed by 0.1 eV, has peaks of 0.24 at 6.0 eV, 1.9 at 9.4 eV and 1.8 at 10.0 eV."]}, "run_times": {"this_property": ["HSE06 single point with band energies (12 atoms, 32 k-points, bands at 2 k-points): 32 s on 16 vCPUs (Intel Xeon).", "r²SCAN single point with independent-particle optics (12 atoms, 64 k-points, 99 bands, k·p interpolation between the k-points): 57 s on 4 vCPUs (Intel Xeon).", "r²SCAN single point with independent-particle optics (12 atoms, 64 k-points, 1 k-point for the optics, 26 empty bands): 23 s on 4 vCPUs (Intel Xeon).", "Together these used 14 vCPU-minutes."]}}